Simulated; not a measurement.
{"material": "P6/mmm YSi₂(10-11) on Im-3m Mo(110)", "family": "joints between two conductors", "design": {"substrate": "Mo", "film": "YSi2 P6/mmm", "fit": 1}, "method": "One abrupt interface between two stoichiometric slabs in vacuum, at 0 K, with the film strained to the substrate. Indices are on the axes of each space group's standard setting. Each crystal was relaxed beforehand in r²SCAN+rVV10 in VASP. The learned potential PET-MAD ranked its faces and endings, and with D3 chose the arrangement, and but for magnetic metals and some other magnets set the film's thinning and inner displacements and each slab's far face, which DFT holds as they are. r²SCAN+rVV10 in our DFT code (PAW, 480 eV, dipole correction) relaxed up to 6 Å on each side of the interface, and the same atoms of each slab alone, for up to three pairs of endings. The values are those of the pair with the highest work of separation less the cost of its two cuts, which is the potential's less what the bare slabs gain in DFT.", "check_against_measurements": {"summary": "The works were compared with published values for 30 pairs. The 6 pairs of solid elements, whose values rest on estimated surface energies, were 0.27 J/m² off (root mean square), but the 24 of a metal on a carbide, nitride or boride, mostly measured as liquid drops and then raised by 28% (the median by which the solid metals' calculated surface energies exceed their liquids' measured surface tensions), were 1.3 J/m² too high on average, and their differences hardly beat predicting none (1.15 against 1.26 J/m²). The work functions of 41 faces, nearly all of elements, were 0.31 eV off, and 0.11 eV too low on average. Works between other compounds, and the distance, are unchecked. About a fifth of the library was added after this comparison: most of its magnets, ordered alloys and semimetals, every crystal of over 24 atoms, and those with Pr, Nd or a noble gas.", "properties": {"work of separation": {"bar": "missed, with an error in a change of 1.18 J/m², against a bar of 0.45 and 1.44 for predicting no change", "least_change_taken_as_resolved": "1.45 J/m²"}, "contact potential": {"bar": "missed, with an error in a change of 0.41 eV, against a bar of 0.30 and 0.82 for predicting no change", "least_change_taken_as_resolved": "0.45 eV"}}}, "warnings": ["Nothing tests how far the two crystals would react in time, or whether this interface could be grown. Other faces, endings or oxygen contents can give very different values."], "substrate": {"formula": "Mo", "space_group": "Im-3m", "lattice_lengths_A": [3.149, 3.149, 3.149], "face": "(110)", "cells_in_the_ending": 1, "outer_planes_before_relaxing": "Mo, Mo at 2.2 Å", "bare_work_function_eV": 4.67}, "film": {"formula": "YSi2", "space_group": "P6/mmm", "lattice_lengths_A": [4.067, 4.067, 3.975], "face": "(10-11)", "cells_in_the_ending": 1, "outer_planes_before_relaxing": "Si, Y at 0.4 Å, Si at 0.9 Å, Si at 2.6 Å", "on_the_relaxed_bare_face": "each element's outermost atom lies at a depth of 0.0 Å for Si and 0.8 Å for Y", "note": "The lattice lengths are the unstrained crystal's, and the bare levels the strained film's.", "bare_work_function_eV": 4.2}, "fit": "2 cells of YSi₂(10-11) on 6 of Mo(110), with [11-2-3] along [1-1-1], in 42.1 Å² and 66 atoms; the film is strained by +1.6% and −4.1% in the plane and +1.0% along its normal", "values": {"work_of_separation_J_per_m2": 3.63, "shortest_distance_across_A": 2.47, "contact_potential_eV": -0.47}, "standard_errors": {}, "definitions": {"work_of_separation_J_per_m2": "The energy to part the interface into two relaxed slabs, with the film still strained.", "shortest_distance_across_A": "The shortest distance between an atom of the substrate and one of the film.", "contact_potential_eV": "The film's work function less the substrate's, on the bare faces that join."}, "search": ["the learned potential PET-MAD, with D3's dispersion, relaxed 32 placings, and has a work of separation of 3.92 J/m² for this one", "YSi₂ ends, before relaxing and in one cell of its face, in Si, Y at 0.4 Å, Si at 0.9 Å, Si at 2.6 Å"], "other_endings": [], "bonding": "shortest distance across 2.47 Å (Si–Mo, the film's atom first); contacts within 1.17 times their covalent radii and 0.7 Å of both atoms' shortest: Si–Mo 26.1 per nm² at 2.47–3.09 Å, Y–Mo 7.1 per nm² at 2.95–3.27 Å", "structure": {"cell_A": [[5.454, 0.0, 0.0], [-2.727, 7.713, 0.0], [0.0, 0.0, 38.4]], "symbols": "Mo Mo Mo Mo Mo Mo Mo Mo Mo Mo Mo Mo Mo Mo Mo Mo Mo Mo Mo Mo Mo Mo Mo Mo Mo Mo Mo Mo Mo Mo Mo Mo Mo Mo Mo Mo Si Y Si Si Y Si Si Y Si Si Y Si Si Y Si Si Y Si Si Y Si Si Y Si Si Y Si Si Y Si", "substrate_atoms": 36, "positions_from_the_learned_potential_A": [[0.91, 1.29, 6.87], [2.73, 7.71, 8.99], [0.91, 1.29, 11.21], [-2.72, 7.7, 13.42], [0.9, 1.29, 15.63], [5.42, 0.01, 17.85], [-0.0, 3.86, 6.87], [4.54, 2.57, 8.99], [0.0, 3.86, 11.21], [4.54, 2.57, 13.42], [-0.03, 3.89, 15.66], [4.47, 2.57, 17.8], [-0.91, 6.43, 6.87], [3.64, 5.14, 8.99], [-0.91, 6.43, 11.21], [-1.82, 5.14, 13.43], [-0.92, 6.42, 15.69], [-1.8, 5.15, 18.11], [3.63, 1.29, 6.87], [-0.0, 7.71, 8.99], [3.64, 1.29, 11.21], [0.0, 7.71, 13.44], [3.63, 1.28, 15.61], [0.05, 7.71, 17.79], [2.73, 3.86, 6.87], [1.82, 2.57, 8.99], [2.73, 3.86, 11.21], [1.81, 2.58, 13.43], [2.74, 3.86, 15.66], [1.76, 2.52, 17.79], [1.82, 6.43, 6.87], [0.91, 5.14, 8.99], [1.82, 6.43, 11.21], [0.91, 5.14, 13.44], [1.86, 6.41, 15.66], [0.97, 5.13, 17.8], [0.04, 5.76, 31.53], [2.83, 6.87, 30.79], [2.84, 0.27, 30.64], [2.75, 4.67, 28.71], [0.05, 5.8, 28.29], [2.78, 6.88, 27.86], [-1.26, 7.53, 26.11], [2.83, 4.77, 25.66], [0.11, 5.86, 25.22], [1.49, 6.63, 23.47], [-1.22, 7.58, 23.02], [2.8, 4.84, 22.7], [-1.34, 5.36, 20.87], [2.72, 2.71, 20.53], [-1.19, 7.56, 19.91], [1.4, 1.91, 31.53], [4.19, 3.01, 30.79], [1.48, 4.13, 30.64], [4.11, 0.81, 28.71], [1.42, 1.94, 28.29], [4.15, 3.02, 27.86], [0.1, 3.67, 26.11], [4.2, 0.91, 25.66], [1.48, 2.01, 25.22], [2.87, 2.55, 23.43], [0.09, 3.75, 23.03], [4.42, 1.09, 22.32], [-0.09, 1.51, 19.98], [1.42, 6.45, 20.53], [0.12, 3.86, 19.74]], "relaxed_positions_A": [[0.91, 1.29, 6.87], [2.73, 7.71, 8.99], [0.91, 1.29, 11.21], [-2.72, 7.71, 13.44], [0.9, 1.3, 15.66], [5.43, -0.01, 17.84], [-0.0, 3.86, 6.87], [4.54, 2.57, 8.99], [0.0, 3.86, 11.21], [4.54, 2.57, 13.44], [-0.03, 3.88, 15.66], [4.48, 2.58, 17.83], [-0.91, 6.43, 6.87], [3.64, 5.14, 8.99], [-0.91, 6.43, 11.21], [-1.82, 5.15, 13.44], [-0.9, 6.42, 15.68], [-1.8, 5.16, 18.12], [3.63, 1.29, 6.87], [0.0, 7.71, 8.99], [3.64, 1.29, 11.21], [0.0, 7.72, 13.44], [3.63, 1.3, 15.62], [0.05, 7.74, 17.82], [2.73, 3.86, 6.87], [1.82, 2.57, 8.99], [2.73, 3.86, 11.21], [1.81, 2.59, 13.44], [2.73, 3.87, 15.67], [1.76, 2.55, 17.81], [1.82, 6.43, 6.87], [0.91, 5.14, 8.99], [1.82, 6.43, 11.21], [0.91, 5.15, 13.43], [1.84, 6.42, 15.66], [0.94, 5.14, 17.8], [0.04, 5.56, 31.59], [2.83, 6.66, 30.85], [2.84, 0.06, 30.7], [2.75, 4.46, 28.77], [0.05, 5.59, 28.35], [2.78, 6.67, 27.92], [-1.26, 7.32, 26.17], [2.84, 4.56, 25.72], [0.11, 5.66, 25.28], [1.46, 6.5, 23.53], [-1.25, 7.47, 23.12], [2.8, 4.76, 22.71], [-1.38, 5.31, 20.86], [2.73, 2.62, 20.59], [-1.22, 7.52, 19.93], [1.4, 1.7, 31.59], [4.19, 2.8, 30.85], [1.48, 3.92, 30.7], [4.11, 0.61, 28.77], [1.42, 1.74, 28.35], [4.15, 2.82, 27.92], [0.1, 3.47, 26.17], [4.2, 0.7, 25.72], [1.48, 1.8, 25.28], [2.83, 2.45, 23.49], [0.09, 3.67, 23.08], [4.41, 1.02, 22.37], [-0.14, 1.47, 20.0], [1.38, 6.41, 20.6], [0.16, 3.84, 19.77]], "largest_force_eV_per_A": 0.067}, "run_times": ["structure search with the learned potential PET-MAD and D3 (66 atoms): 82 s on 16 vCPUs (Intel Xeon).", "r²SCAN+rVV10 relaxation of a slab in our DFT code, 3 runs (30 to 66 atoms): 20 to 104 s each on 16 vCPUs (AMD EPYC).", "r²SCAN+rVV10 single point of a slab in our DFT code, 3 runs (30 to 66 atoms): 11 to 65 s each on 16 vCPUs (AMD EPYC)."]}